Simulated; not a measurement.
{"formula": "AgZn14Al", "space_group": "Amm2", "property": "relaxed structure and formation energy", "method": {"name": "r²SCAN", "program": "dft", "known_error": "On alloys and other crystals with few anions or none in our tests, it missed measured formation enthalpies by 0.05 eV per atom and volumes by 1.5% on average. Its competing phases and elements may have used any of our builds. Put on one zero, their energies agreed within 0.13 meV per atom in nine of ten, but about one magnetic run in fifty ended in another state."}, "notes": ["The hull is built from a list of measured and predicted phases of these elements, in the same method. Most of those were relaxed by a learned potential and then loosely by DFT, which in a few left the potential's cell as it was.", "In our tests the cohesive energies of 22 transition metals missed by 0.4 eV per atom on average, and a compound carries its elements' errors in proportion.", "The states at the Fermi level are averaged over about 0.1 eV.", "A label such as Zn1 counts that element's sites, in the structure's order.", "The formation energy is relative to fcc Ag, hcp Zn and fcc Al.", "Our list of phases has no other structure of this formula, so none was compared."], "structure": {"cell": {"a": 9.877, "b": 5.252, "c": 9.122}, "sites": [["Ag", "2a", 0, 0, 0], ["Zn", "2b", 0.5, 0, 0.1663], ["Zn", "2b", 0.5, 0, 0.6663], ["Zn", "4c", 0.2557, 0, 0.8328], ["Zn", "4c", 0.2555, 0, 0.3331], ["Zn", "4d", 0, 0.2503, 0.2499], ["Zn", "4e", 0.5, 0.2501, 0.4167], ["Zn", "8f", 0.2535, 0.2494, 0.5833], ["Al", "2a", 0, 0, 0.4997]], "relaxed_in": "r²SCAN", "before_relaxation": {"source": "a calculated one from the Alexandria database", "space_group": "Amm2", "cell": {"a": 9.754, "b": 5.393, "c": 9.351}, "sites": [["Ag", "2a", 0, 0, 0], ["Zn", "2b", 0.5, 0, 0.1659], ["Zn", "2b", 0.5, 0, 0.6655], ["Zn", "4c", 0.2526, 0, 0.832], ["Zn", "4c", 0.2542, 0, 0.3325], ["Zn", "4d", 0, 0.2495, 0.25], ["Zn", "4e", 0.5, 0.2495, 0.4153], ["Zn", "8f", 0.2533, 0.2492, 0.5831], ["Al", "2a", 0, 0, 0.4997]]}}, "values": {"formation_energy_eV_per_atom": 0.016, "energy_above_hull_meV_per_atom": 28, "cohesive_energy_eV_per_atom": 1.68, "band_gap_eV": 0.0, "states_at_fermi_level_per_eV_per_atom": 0.21, "unenhanced_sommerfeld_coefficient_mJ_per_K2_per_mol_of_atoms": 0.48, "density_g_per_cm3": 7.37, "volume_Å3_per_atom": 14.79, "magnetic_order": "none", "dimensions_of_bonding": 3, "is_polar": true, "nearest_neighbours_Å": {"Zn–Zn": 2.62, "Ag–Al": 2.63}, "neighbours": {"Ag": "2 Al at 2.63 Å and 10 Zn (4 at 2.63, 4 at 2.93 and 2 at 2.95 Å) [anticuboctahedron]", "Zn1, Zn2 and Zn6": "12 Zn at 2.63 to 2.87 Å [anticuboctahedron]", "Zn3": "11 Zn at 2.63 to 2.94 Å and 1 Ag at 2.95 Å [cuboctahedron]", "Zn4": "11 Zn (6 at 2.63, 3 at 2.85 and 2 at 2.94 Å) and 1 Al at 2.95 Å [cuboctahedron]", "Zn5": "8 Zn at 2.62 to 2.94 Å, 2 Al at 2.63 Å and 2 Ag at 2.63 Å [anticuboctahedron]", "Zn7": "10 Zn at 2.62 to 2.93 Å, 1 Al at 2.93 Å and 1 Ag at 2.93 Å [cuboctahedron]", "Al": "2 Ag at 2.63 Å and 10 Zn (4 at 2.63, 4 at 2.93 and 2 at 2.95 Å) [anticuboctahedron]"}, "lowest_mixture_of_other_formulas": [{"formula": "Zn", "share_of_atoms": 0.562}, {"formula": "AgZn5", "space_group": "P-62m", "share_of_atoms": 0.375, "formation_energy_eV_per_atom": -0.032, "structure_is_from": "OQMD"}, {"formula": "Al", "share_of_atoms": 0.062}], "energy_above_that_mixture_meV_per_atom": 28}, "notes_on_the_results": {"notes": ["DFT reaches this structure both by itself and after a learned potential has taken the relaxation's first steps. No distortion of lower symmetry was looked for, except any that an order of spins or orbitals brings, so the crystal may be unstable against one.", "The relaxed crystal is itself among the listed phases, one from Alexandria.", "No lower state came from starting with parallel spins."]}, "run_times": {"relaxation_and_ground_state": ["The learned potential PET-MAD, first guess at the structure, which DFT may not use (16 atoms): 19 s on 4 vCPUs (AMD EPYC).", "r²SCAN single point, 3 runs (16 atoms): from 21 s (144 k-points, light settings) to 27 s (48 k-points, spin-polarised) on 4 vCPUs (AMD EPYC), summing to 75 s.", "r²SCAN single point, 3 runs (16 atoms): from 13 s (144 k-points, spin-polarised, light settings) to 28 s (960 k-points) on 16 vCPUs (AMD EPYC), summing to 54 s.", "r²SCAN relaxation, 4 runs (16 atoms): from 12 s (180 k-points, 2 steps) to 64 s (960 k-points, 5 steps) on 16 vCPUs (AMD EPYC), summing to 2.1 min.", "r²SCAN single point with band energies (16 atoms, 240 k-points, bands at 177 k-points): 28 s on 16 vCPUs (AMD EPYC).", "Together these used 62 vCPU-minutes."]}}